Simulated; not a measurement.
{"formula": "LiLaPaN3", "space_group": "Cmcm", "property": "relaxed structure and formation energy", "method": {"name": "r²SCAN", "program": "dft", "known_error": "On compounds of Pa to Cm in our tests, with or without rVV10, it missed over 50 measured formation enthalpies by 0.07 to 0.08 eV per atom and 147 volumes by 2.2% on average. Its competing phases and elements may have used any of our builds. Put on one zero, their energies agreed within 0.13 meV per atom in nine of ten, but about one magnetic run in fifty ended in another state."}, "notes": ["A learned potential took the relaxation's first steps, and DFT finished it. No distortion of lower symmetry was looked for, except any that an order of spins or orbitals brings, so the crystal may be unstable against one.", "The values with spin–orbit coupling rest on a further run, with no atom moved. All the others leave it out. With Pa to Cm we haven't tested the coupling's effect on the formation energy against measurement, and it can differ much between functionals and between programs.", "The hull is built from a list of measured and predicted phases of these elements, in the same method. Most of those were relaxed by a learned potential and then loosely by DFT, which in a few left the potential's cell as it was.", "In our tests the cohesive energies of Th to Cm missed by up to 1 eV per atom.", "A label such as N1 counts that element's sites, in the structure's order.", "The formation energy is relative to bcc Li, double hcp La, tetragonal Pa and N₂ molecules.", "Our list of phases has no other structure of this formula, so none was compared.", "Few compounds of Pa have been made, so a missing competing phase is likelier than usual.", "Protactinium has no stable isotope, so this crystal is radioactive.", "The gap in r²SCAN is typically 20 to 30% too narrow, by our tests.", "With spin–orbit coupling a gap in r²SCAN is usually too narrow, so it needn't be nearer the real one than the gap without."], "values": {"formation_energy_eV_per_atom": -1.544, "energy_above_hull_meV_per_atom": 38, "cohesive_energy_eV_per_atom": 5.92, "band_gap_eV": 1.43, "gap_is_direct": false, "least_direct_gap_eV": 1.92, "density_g_per_cm3": 8.06, "volume_Å3_per_atom": 14.39, "magnetic_order": "none", "formation_energy_with_spin_orbit_eV_per_atom": -1.56, "band_gap_with_spin_orbit_eV": 1.11, "least_direct_gap_with_spin_orbit_eV": 1.64, "dimensions_of_bonding": 3, "is_polar": false, "nearest_neighbours_Å": {"Li–N": 1.93, "Pa–N": 2.29, "La–N": 2.52}, "neighbours": {"Li": "4 N (2 at 1.93 and 2 at 2.12 Å) [LiN₄ tetrahedron, angles 107 to 115°]", "La": "8 N (2 at 2.52, 4 at 2.88 and 2 at 3.05 Å, the nearest two 90° apart), 3 Li (1 at 2.94 and 2 at 3.16 Å), 2 La at 3.55 Å and 6 Pa (2 at 3.65 and 4 at 3.86 Å)", "Pa": "6 N (4 at 2.29 and 2 at 2.35 Å), 4 Li at 2.83 Å, 2 Pa at 3.55 Å and 6 La (2 at 3.65 and 4 at 3.86 Å) [PaN₆ octahedron, angles 78 to 102°]", "N1": "2 Li at 2.12 Å (114° apart), 2 Pa at 2.35 Å and 2 La at 2.52 Å", "N2": "1 Li at 1.93 Å, 2 Pa at 2.29 Å and 3 La (2 at 2.88 and 1 at 3.05 Å)"}, "shortest_distances_of_other_pairs_Å": {"Li–Li": 3.55}, "lowest_mixture_of_other_formulas": [{"formula": "LiPaN2", "space_group": "I4_1/amd", "share_of_atoms": 0.667, "formation_energy_eV_per_atom": -1.607, "structure_is_by_analogy": true}, {"formula": "LaN", "space_group": "I4mm", "share_of_atoms": 0.333, "formation_energy_eV_per_atom": -1.531, "structure_is_from": "our own calculations"}], "energy_above_that_mixture_meV_per_atom": 38}, "structure": {"cell": {"a": 3.547, "b": 11.116, "c": 8.757}, "sites": [["Li", "4c", 0, 0.4727, 0.25], ["La", "4c", 0, 0.7376, 0.25], ["Pa", "4a", 0, 0, 0], ["N", "4c", 0, 0.0771, 0.25], ["N", "8f", 0, 0.3799, 0.0642]], "relaxed_in": "r²SCAN", "before_relaxation": {"source": "a calculated one from the Alexandria database", "space_group": "Cmcm", "cell": {"a": 3.557, "b": 11.139, "c": 8.796}, "sites": [["Li", "4c", 0, 0.4734, 0.25], ["La", "4c", 0, 0.7372, 0.25], ["Pa", "4a", 0, 0, 0], ["N", "4c", 0, 0.0786, 0.25], ["N", "8f", 0, 0.3801, 0.0635]]}}, "notes_on_the_results": {"notes": ["Through its 4 N, Li shares edges with 3 La and 4 Pa, and corners with 2 Li (Li–N–Li 114°) and 4 La. Through its 8 N, La shares faces with 2 La, edges with 3 Li, 4 La and 6 Pa, and corners with 4 Li and 4 Pa. Through its 6 N, Pa shares edges with 4 Li, 6 La and 2 Pa, and corners with 4 La and 2 Pa (Pa–N–Pa 137°).", "The LaN in the mixture lies 12 meV per atom below a measured form, which is in space group Fm-3m (COD 1537959).", "No moments survive from a start with parallel spins.", "The band gap is indirect, from the zone-boundary point k = (0.5, 0.5, 0) to a point near k = (0, 0.86, 0). The least direct gap lies at a point near k = (0, 0.86, 0). Here k is in the reciprocal axes of the conventional cell."]}, "run_times": {"relaxation_and_ground_state": ["The learned potential PET-MAD, first guess at the structure, which DFT may not use (12 atoms): 18 s on 4 vCPUs (AMD EPYC).", "r²SCAN single point, 3 runs (12 atoms): from 14 s (48 k-points) to 36 s (288 k-points) on 4 vCPUs (Intel Xeon), summing to 76 s.", "r²SCAN relaxation (12 atoms, 81 k-points, 7 steps): 31 s on 4 vCPUs (Intel Xeon).", "r²SCAN single point with band energies, 3 runs (12 atoms, 81 k-points): from 17 s (bands at 10 k-points) to 30 s (bands at 82 k-points) on 4 vCPUs (Intel Xeon), summing to 64 s.", "r²SCAN+SOC single point with band energies, 2 runs (12 atoms, 48 k-points): 9 s (bands at 13 k-points) and 13 s (with a search for the band edges over many further k-points) on 16 vCPUs (Intel Xeon).", "Together these used 18 vCPU-minutes."]}}